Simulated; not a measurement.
{"series": "Metals through monolayer 1H-MoS₂ with one Mo vacancy", "what_changes": "the metal", "about": "These values are gathered from the members' own records, and the series may have further members that aren't given here. A pair of members is compared in the methods that have both. The methods disagree on it if two put it in opposite orders, each by more than any stated margin, and it's otherwise too close to tell if one is within that margin. Signs are counted likewise. A percentage is null where the mean size is within the margin. Agreement between methods doesn't show that they're right.", "quantities": [{"quantity": "the barrier for one neutral atom to pass through, from where it lands on the upper face (0 where it falls into the opening; a low one can hide a deep trap, as it leaves out the energy to get away), in eV", "methods_and_checks": ["Plane-wave PAW DFT in our DFT code, on a neutral, free-standing sheet. r²SCAN+rVV10 (in TaS₂ and NbS₂, rev-vdW-DF2) relaxed the minima and paths, which the learned potential PET-MAD-S 1.6 proposed, and the other functionals are single points at its structures. The barriers are unchecked, as we found no measured one for a metal's passage through a known opening. Against related measurements, mostly on supported sheets or bulk crystals, r²SCAN+rVV10 missed two of our marks. Taking a top under the free atom's energy plus 0.3 eV as passable, it gave 4 of 5 reported outcomes (3 of them inferred with DFT's help), but not the only one that was blocked, Au at bilayer silica. For K on graphene it gave a binding 46% (0.46 eV) stronger, and a height just over 7% lower, than those on graphite, against marks of 25% and 7%. It met our marks on 6 bond lengths in graphene's holes (1.2% off on average; 4 are EXAFS fits of N-doped carbon powders) and on adatoms' sites and magnetism (5 of 6 right, but not Co's site). The search can miss a lower path or minimum. A second one, with other random starts and twice the effort, moved 5 of 58 random cases' barriers by over 0.1 eV: one down by 0.4 eV (53%), and four up by 8 to 14%. Another learned potential led DFT to a barrier over 0.1 eV lower in 2 of 27 (by 4 to 5%), and to such a deeper minimum in 1 of 28 (by 7% of its binding). Cells about twice as large moved 10 barriers by 0.05 eV on average (1.5% of their mean, but 45% of the smallest), and their binding energies by up to 7%, though the cases that depend most on the k-mesh weren't among them. In 4 cases VASP, on the same structures, differed by up to 0.02 eV in the barrier (at most 8%) and up to 0.13 eV in the binding energy (29% of that one)."], "members": [{"member": "Li", "note": "A trap lies on the path, out of which the atom has to climb about 0.7 eV in r²SCAN+rVV10, more than the barrier from above. A negative barrier means that those single points put the top's structure under the landing's, so that they show no barrier at that structure. In r²SCAN+rVV10 the opening holds the atom 2.6 eV more tightly than the perfect sheet does, so getting away costs more than passing.", "r²SCAN+rVV10": 0.01, "HSE06+rVV10": -0.04, "rev-vdW-DF2": 0.01, "RPBE": 0.0}, {"member": "Na", "note": "In r²SCAN+rVV10 the opening holds the atom 1.7 eV more tightly than the perfect sheet does, so getting away costs more than passing.", "r²SCAN+rVV10": 1.03, "HSE06+rVV10": 0.8, "rev-vdW-DF2": 1.02, "RPBE": 1.07}, {"member": "Al", "note": "From above the atom relaxes as far as it does from below, so no barrier was found on the way in. What holds it back is the depth of its minimum. In r²SCAN+rVV10 the opening holds the atom 6.5 eV more tightly than the perfect sheet does, so getting away costs more than passing.", "r²SCAN+rVV10": 0.0}, {"member": "K", "r²SCAN+rVV10": 2.76, "HSE06+rVV10": 2.41, "rev-vdW-DF2": 2.62, "RPBE": 2.9}, {"member": "Ca", "note": "A trap lies on the path, out of which the atom has to climb about 1.8 eV in r²SCAN+rVV10, more than the barrier from above. In r²SCAN+rVV10 the cell's moment is 0 μB at the upper landing and 2 at the top, so the barrier assumes that the spin changes freely on the way. In r²SCAN+rVV10 the opening holds the atom 5.0 eV more tightly than the perfect sheet does, so getting away costs more than passing.", "r²SCAN+rVV10": 0.5, "HSE06+rVV10": 0.29, "rev-vdW-DF2": 0.47, "RPBE": 0.51}, {"member": "Ti", "note": "From above the atom relaxes as far as it does from below, so no barrier was found on the way in. What holds it back is the depth of its minimum. In r²SCAN+rVV10 the opening holds the atom 10.2 eV more tightly than the perfect sheet does, so getting away costs more than passing.", "r²SCAN+rVV10": 0.0}, {"member": "V", "note": "A trap lies on the path, out of which the atom has to climb about 5.9 eV in r²SCAN+rVV10, more than the barrier from above. A negative barrier means that those single points put the top's structure under the landing's, so that they show no barrier at that structure. In r²SCAN+rVV10 the opening holds the atom 9.8 eV more tightly than the perfect sheet does, so getting away costs more than passing.", "r²SCAN+rVV10": 0.02, "HSE06+rVV10": -0.13, "rev-vdW-DF2": -0.02, "RPBE": 0.0}, {"member": "Cr", "note": "From above the atom relaxes as far as it does from below, so no barrier was found on the way in. What holds it back is the depth of its minimum. In r²SCAN+rVV10 the opening holds the atom 8.8 eV more tightly than the perfect sheet does, so getting away costs more than passing.", "r²SCAN+rVV10": 0.0}, {"member": "Fe", "note": "From above the atom relaxes as far as it does from below, so no barrier was found on the way in. What holds it back is the depth of its minimum. In r²SCAN+rVV10 the opening holds the atom 6.8 eV more tightly than the perfect sheet does, so getting away costs more than passing.", "r²SCAN+rVV10": 0.0}, {"member": "Ni", "note": "In r²SCAN+rVV10 the opening holds the atom 4.5 eV more tightly than the perfect sheet does, so getting away costs more than passing.", "r²SCAN+rVV10": 0.14, "HSE06+rVV10": 0.1, "rev-vdW-DF2": 0.13, "RPBE": 0.12}, {"member": "Cu", "note": "From above the atom can stop at a height of 0.5 Å, but a way that never rises more than 0.1 eV above that leads on to a minimum that is 0.09 eV lower, in r²SCAN+rVV10 on the coarser k-mesh. So that minimum is taken as the landing. In r²SCAN+rVV10 the cell's moment is 1 μB at the upper landing and 3 at the top, so the barrier assumes that the spin changes freely on the way. In r²SCAN+rVV10 the opening holds the atom 3.9 eV more tightly than the perfect sheet does, so getting away costs more than passing. The top is a crossing of two electronic states, and not a smooth saddle. Other functionals would put that crossing elsewhere, so their single points there are probably too low.", "r²SCAN+rVV10": 0.1, "HSE06+rVV10": 0.0, "rev-vdW-DF2": 0.13, "RPBE": 0.11}, {"member": "Zn", "note": "From above the atom relaxes as far as it does from below, so no barrier was found on the way in. What holds it back is the depth of its minimum. In r²SCAN+rVV10 the opening holds the atom 3.6 eV more tightly than the perfect sheet does, so getting away costs more than passing.", "r²SCAN+rVV10": 0.0}, {"member": "Ga", "note": "From above the atom relaxes as far as it does from below, so no barrier was found on the way in. What holds it back is the depth of its minimum. In r²SCAN+rVV10 the opening holds the atom 4.4 eV more tightly than the perfect sheet does, so getting away costs more than passing.", "r²SCAN+rVV10": 0.0}, {"member": "Sr", "note": "In r²SCAN+rVV10 the opening holds the atom 3.7 eV more tightly than the perfect sheet does, so getting away costs more than passing.", "r²SCAN+rVV10": 1.13, "HSE06+rVV10": 0.88, "rev-vdW-DF2": 1.0, "RPBE": 1.1}, {"member": "Y", "note": "A trap lies on the path, out of which the atom has to climb about 3.5 eV in r²SCAN+rVV10, more than the barrier from above. A negative barrier means that those single points put the top's structure under the landing's, so that they show no barrier at that structure. In r²SCAN+rVV10 the opening holds the atom 8.3 eV more tightly than the perfect sheet does, so getting away costs more than passing.", "r²SCAN+rVV10": 0.11, "HSE06+rVV10": -0.06, "rev-vdW-DF2": 0.14, "RPBE": 0.14}, {"member": "Zr", "note": "From above the atom relaxes as far as it does from below, so no barrier was found on the way in. What holds it back is the depth of its minimum. In r²SCAN+rVV10 the opening holds the atom 11.0 eV more tightly than the perfect sheet does, so getting away costs more than passing.", "r²SCAN+rVV10": 0.0}, {"member": "Nb", "note": "From above the atom relaxes as far as it does from below, so no barrier was found on the way in. What holds it back is the depth of its minimum. In r²SCAN+rVV10 the opening holds the atom 12.0 eV more tightly than the perfect sheet does, so getting away costs more than passing.", "r²SCAN+rVV10": 0.0}, {"member": "Mo", "note": "From above the atom relaxes as far as it does from below, so no barrier was found on the way in. What holds it back is the depth of its minimum. Another drop stopped further out, at a height of 2.2 Å and 7.9 eV higher in r²SCAN+rVV10, and the hop in from there wasn't climbed. In r²SCAN+rVV10 the opening holds the atom 12.4 eV more tightly than the perfect sheet does, so getting away costs more than passing.", "r²SCAN+rVV10": 0.0}, {"member": "Ru", "note": "A trap lies on the path, out of which the atom has to climb about 5.2 eV in r²SCAN+rVV10, more than the barrier from above. In r²SCAN+rVV10 the opening holds the atom 8.3 eV more tightly than the perfect sheet does, so getting away costs more than passing.", "r²SCAN+rVV10": 0.19, "HSE06+rVV10": 0.26, "rev-vdW-DF2": 0.18, "RPBE": 0.22}, {"member": "Rh", "note": "A trap lies on the path, out of which the atom has to climb about 3.7 eV in r²SCAN+rVV10, more than the barrier from above. In r²SCAN+rVV10 the cell's moment is 3 μB at the upper landing and 1 at the top, so the barrier assumes that the spin changes freely on the way. In r²SCAN+rVV10 the opening holds the atom 6.3 eV more tightly than the perfect sheet does, so getting away costs more than passing.", "r²SCAN+rVV10": 0.12, "HSE06+rVV10": 0.14, "rev-vdW-DF2": 0.07, "RPBE": 0.12}, {"member": "Pd", "note": "A trap lies on the path, out of which the atom has to climb about 0.5 eV in r²SCAN+rVV10, more than the barrier from above. A negative barrier means that those single points put the top's structure under the landing's, so that they show no barrier at that structure. In r²SCAN+rVV10 the opening holds the atom 4.2 eV more tightly than the perfect sheet does, so getting away costs more than passing.", "r²SCAN+rVV10": 0.0, "HSE06+rVV10": -0.01, "rev-vdW-DF2": 0.0, "RPBE": 0.01}, {"member": "Ag", "note": "In r²SCAN+rVV10 the opening holds the atom 2.9 eV more tightly than the perfect sheet does, so getting away costs more than passing.", "r²SCAN+rVV10": 0.03, "HSE06+rVV10": 0.02, "rev-vdW-DF2": 0.03, "RPBE": 0.03}, {"member": "In", "note": "A trap lies on the path, out of which the atom has to climb about 1.8 eV in r²SCAN+rVV10, more than the barrier from above. A negative barrier means that those single points put the top's structure under the landing's, so that they show no barrier at that structure. In r²SCAN+rVV10 the opening holds the atom 3.6 eV more tightly than the perfect sheet does, so getting away costs more than passing.", "r²SCAN+rVV10": 0.01, "HSE06+rVV10": -0.01, "rev-vdW-DF2": 0.06, "RPBE": 0.11}, {"member": "Sn", "note": "A trap lies on the path, out of which the atom has to climb about 2.0 eV in r²SCAN+rVV10, more than the barrier from above. In r²SCAN+rVV10 the opening holds the atom 4.5 eV more tightly than the perfect sheet does, so getting away costs more than passing.", "r²SCAN+rVV10": 0.71, "HSE06+rVV10": 0.51, "rev-vdW-DF2": 0.67, "RPBE": 0.79}, {"member": "Sb", "note": "A trap lies on the path, out of which the atom has to climb about 2.6 eV in r²SCAN+rVV10, more than the barrier from above. In r²SCAN+rVV10 the cell's moment is 3 μB at the upper landing and 1 at the top, so the barrier assumes that the spin changes freely on the way. In r²SCAN+rVV10 the opening holds the atom 4.2 eV more tightly than the perfect sheet does, so getting away costs more than passing.", "r²SCAN+rVV10": 1.41, "HSE06+rVV10": 1.32, "rev-vdW-DF2": 1.28, "RPBE": 1.44}, {"member": "Cs", "r²SCAN+rVV10": 5.74, "HSE06+rVV10": 5.02, "rev-vdW-DF2": 5.42, "RPBE": 6.06}, {"member": "Hf", "note": "From above the atom relaxes as far as it does from below, so no barrier was found on the way in. What holds it back is the depth of its minimum. In r²SCAN+rVV10 the opening holds the atom 11.8 eV more tightly than the perfect sheet does, so getting away costs more than passing.", "r²SCAN+rVV10": 0.0}, {"member": "Ta", "note": "From above the atom relaxes as far as it does from below, so no barrier was found on the way in. What holds it back is the depth of its minimum. In r²SCAN+rVV10 the opening holds the atom 13.1 eV more tightly than the perfect sheet does, so getting away costs more than passing.", "r²SCAN+rVV10": 0.0}, {"member": "W", "note": "From above the atom relaxes as far as it does from below, so no barrier was found on the way in. What holds it back is the depth of its minimum. In r²SCAN+rVV10 the opening holds the atom 13.8 eV more tightly than the perfect sheet does, so getting away costs more than passing.", "r²SCAN+rVV10": 0.0}, {"member": "Re", "note": "From above the atom relaxes as far as it does from below, so no barrier was found on the way in. What holds it back is the depth of its minimum. In r²SCAN+rVV10 the opening holds the atom 11.8 eV more tightly than the perfect sheet does, so getting away costs more than passing.", "r²SCAN+rVV10": 0.0}, {"member": "Ir", "note": "From above the atom relaxes as far as it does from below, so no barrier was found on the way in. What holds it back is the depth of its minimum. Another drop stopped further out, at a height of 2.3 Å and 3.8 eV higher in r²SCAN+rVV10, and the hop in from there wasn't climbed. In r²SCAN+rVV10 the opening holds the atom 7.5 eV more tightly than the perfect sheet does, so getting away costs more than passing.", "r²SCAN+rVV10": 0.0}, {"member": "Pt", "note": "From above the atom can stop at a height of 0.5 Å, but a way that never rises more than 0.1 eV above that leads on to a minimum that is 0.86 eV lower, in r²SCAN+rVV10 on the coarser k-mesh. So that minimum is taken as the landing. In r²SCAN+rVV10 the opening holds the atom 5.6 eV more tightly than the perfect sheet does, so getting away costs more than passing.", "r²SCAN+rVV10": 0.15, "HSE06+rVV10": 0.16, "rev-vdW-DF2": 0.11, "RPBE": 0.13}, {"member": "Au", "note": "In r²SCAN+rVV10 the opening holds the atom 3.2 eV more tightly than the perfect sheet does, so getting away costs more than passing.", "r²SCAN+rVV10": 0.07, "HSE06+rVV10": 0.09, "rev-vdW-DF2": 0.07, "RPBE": 0.1}, {"member": "Pb", "note": "In r²SCAN+rVV10 the cell's moment is 0 μB at the upper landing and 2 at the top, so the barrier assumes that the spin changes freely on the way. In r²SCAN+rVV10 the opening holds the atom 3.0 eV more tightly than the perfect sheet does, so getting away costs more than passing.", "r²SCAN+rVV10": 1.29, "HSE06+rVV10": 1.04, "rev-vdW-DF2": 1.23, "RPBE": 1.43}, {"member": "Bi", "note": "A trap lies on the path, out of which the atom has to climb about 1.9 eV in r²SCAN+rVV10, more than the barrier from above. In r²SCAN+rVV10 the cell's moment is 3 μB at the upper landing and 1 at the top, so the barrier assumes that the spin changes freely on the way. In r²SCAN+rVV10 the opening holds the atom 3.3 eV more tightly than the perfect sheet does, so getting away costs more than passing.", "r²SCAN+rVV10": 1.25, "HSE06+rVV10": 1.02, "rev-vdW-DF2": 1.05, "RPBE": 1.25}], "agreement": {"margin": 0.1, "all methods": {"on_each_member's_sign": {"agree": 11, "disagree": 0, "too_close_to_tell": 10}, "on_each_pair's_order": {"agree": 149, "disagree": 0, "too_close_to_tell": 61}}, "HSE06+rVV10 against r²SCAN+rVV10": {"on_each_member's_sign": {"agree": 12, "disagree": 0, "too_close_to_tell": 9}, "on_each_pair's_order": {"agree": 159, "disagree": 0, "too_close_to_tell": 51}, "mean_difference": -0.141, "mean_absolute_difference_as_percent_of_the_mean_size": 19.1, "mean_absolute_difference_in_changes_between_members_as_percent_of_their_mean_size": 15.8}, "rev-vdW-DF2 against r²SCAN+rVV10": {"on_each_member's_sign": {"agree": 13, "disagree": 0, "too_close_to_tell": 8}, "on_each_pair's_order": {"agree": 151, "disagree": 0, "too_close_to_tell": 59}, "mean_difference": -0.0524, "mean_absolute_difference_as_percent_of_the_mean_size": 7.9, "mean_absolute_difference_in_changes_between_members_as_percent_of_their_mean_size": 7.8}, "RPBE against r²SCAN+rVV10": {"on_each_member's_sign": {"agree": 14, "disagree": 0, "too_close_to_tell": 7}, "on_each_pair's_order": {"agree": 156, "disagree": 0, "too_close_to_tell": 54}, "mean_difference": 0.0414, "mean_absolute_difference_as_percent_of_the_mean_size": 6.4, "mean_absolute_difference_in_changes_between_members_as_percent_of_their_mean_size": 6.7}}}, {"quantity": "the atom's binding energy in the deepest minimum that was found at the opening with the sheet's atoms in their places, from the free atom (positive where it binds), in eV", "methods_and_checks": ["Plane-wave PAW DFT in our DFT code, on a neutral, free-standing sheet. r²SCAN+rVV10 (in TaS₂ and NbS₂, rev-vdW-DF2) relaxed the minima and paths, which the learned potential PET-MAD-S 1.6 proposed, and the other functionals are single points at its structures. The barriers are unchecked, as we found no measured one for a metal's passage through a known opening. Against related measurements, mostly on supported sheets or bulk crystals, r²SCAN+rVV10 missed two of our marks. Taking a top under the free atom's energy plus 0.3 eV as passable, it gave 4 of 5 reported outcomes (3 of them inferred with DFT's help), but not the only one that was blocked, Au at bilayer silica. For K on graphene it gave a binding 46% (0.46 eV) stronger, and a height just over 7% lower, than those on graphite, against marks of 25% and 7%. It met our marks on 6 bond lengths in graphene's holes (1.2% off on average; 4 are EXAFS fits of N-doped carbon powders) and on adatoms' sites and magnetism (5 of 6 right, but not Co's site). The search can miss a lower path or minimum. A second one, with other random starts and twice the effort, moved 5 of 58 random cases' barriers by over 0.1 eV: one down by 0.4 eV (53%), and four up by 8 to 14%. Another learned potential led DFT to a barrier over 0.1 eV lower in 2 of 27 (by 4 to 5%), and to such a deeper minimum in 1 of 28 (by 7% of its binding). Cells about twice as large moved 10 barriers by 0.05 eV on average (1.5% of their mean, but 45% of the smallest), and their binding energies by up to 7%, though the cases that depend most on the k-mesh weren't among them. In 4 cases VASP, on the same structures, differed by up to 0.02 eV in the barrier (at most 8%) and up to 0.13 eV in the binding energy (29% of that one)."], "members": [{"member": "Li", "r²SCAN+rVV10": 4.5, "HSE06+rVV10": 4.78, "rev-vdW-DF2": 4.21, "RPBE": 3.97}, {"member": "Na", "r²SCAN+rVV10": 3.24, "HSE06+rVV10": 3.34, "rev-vdW-DF2": 2.84, "RPBE": 2.57}, {"member": "Al", "r²SCAN+rVV10": 8.08, "HSE06+rVV10": 8.74, "rev-vdW-DF2": 7.2, "RPBE": 6.81}, {"member": "K", "r²SCAN+rVV10": 3.59, "HSE06+rVV10": 3.69, "rev-vdW-DF2": 3.2, "RPBE": 2.84}, {"member": "Ca", "r²SCAN+rVV10": 6.78, "HSE06+rVV10": 7.08, "rev-vdW-DF2": 6.04, "RPBE": 5.23}, {"member": "Ti", "r²SCAN+rVV10": 12.65, "HSE06+rVV10": 13.05, "rev-vdW-DF2": 12.6, "RPBE": 11.7}, {"member": "V", "r²SCAN+rVV10": 12.26, "HSE06+rVV10": 12.12, "rev-vdW-DF2": 12.44, "RPBE": 11.5}, {"member": "Cr", "r²SCAN+rVV10": 10.17, "HSE06+rVV10": 9.8, "rev-vdW-DF2": 10.73, "RPBE": 9.77}, {"member": "Fe", "r²SCAN+rVV10": 8.89, "HSE06+rVV10": 7.97, "rev-vdW-DF2": 9.19, "RPBE": 8.2}, {"member": "Ni", "r²SCAN+rVV10": 7.73, "HSE06+rVV10": 7.2, "rev-vdW-DF2": 7.44, "RPBE": 6.53}, {"member": "Cu", "note": "The top is a crossing of two electronic states, and not a smooth saddle. Other functionals would put that crossing elsewhere, so their single points there are probably too low.", "r²SCAN+rVV10": 5.66, "HSE06+rVV10": 5.48, "rev-vdW-DF2": 4.65, "RPBE": 3.99}, {"member": "Zn", "r²SCAN+rVV10": 3.8, "HSE06+rVV10": 4.2, "rev-vdW-DF2": 2.79, "RPBE": 2.27}, {"member": "Ga", "r²SCAN+rVV10": 5.81, "HSE06+rVV10": 6.5, "rev-vdW-DF2": 4.9, "RPBE": 4.32}, {"member": "Sr", "r²SCAN+rVV10": 5.44, "HSE06+rVV10": 5.58, "rev-vdW-DF2": 4.66, "RPBE": 4.1}, {"member": "Y", "r²SCAN+rVV10": 10.91, "HSE06+rVV10": 11.78, "rev-vdW-DF2": 10.27, "RPBE": 9.29}, {"member": "Zr", "r²SCAN+rVV10": 13.92, "HSE06+rVV10": 15.06, "rev-vdW-DF2": 13.73, "RPBE": 12.64}, {"member": "Nb", "r²SCAN+rVV10": 14.7, "HSE06+rVV10": 15.58, "rev-vdW-DF2": 14.74, "RPBE": 13.52}, {"member": "Mo", "r²SCAN+rVV10": 13.54, "HSE06+rVV10": 14.28, "rev-vdW-DF2": 13.93, "RPBE": 12.63}, {"member": "Ru", "r²SCAN+rVV10": 11.2, "HSE06+rVV10": 11.5, "rev-vdW-DF2": 11.38, "RPBE": 10.04}, {"member": "Rh", "r²SCAN+rVV10": 9.26, "HSE06+rVV10": 9.39, "rev-vdW-DF2": 9.26, "RPBE": 8.01}, {"member": "Pd", "r²SCAN+rVV10": 6.82, "HSE06+rVV10": 6.71, "rev-vdW-DF2": 6.16, "RPBE": 4.99}, {"member": "Ag", "r²SCAN+rVV10": 3.72, "HSE06+rVV10": 3.89, "rev-vdW-DF2": 3.15, "RPBE": 2.17}, {"member": "In", "r²SCAN+rVV10": 5.03, "HSE06+rVV10": 5.79, "rev-vdW-DF2": 4.09, "RPBE": 3.32}, {"member": "Sn", "r²SCAN+rVV10": 5.73, "HSE06+rVV10": 6.67, "rev-vdW-DF2": 5.07, "RPBE": 4.23}, {"member": "Sb", "r²SCAN+rVV10": 4.53, "HSE06+rVV10": 5.62, "rev-vdW-DF2": 4.38, "RPBE": 3.37}, {"member": "Cs", "r²SCAN+rVV10": 3.78, "HSE06+rVV10": 3.91, "rev-vdW-DF2": 3.38, "RPBE": 2.96}, {"member": "Hf", "r²SCAN+rVV10": 14.61, "HSE06+rVV10": 15.41, "rev-vdW-DF2": 13.78, "RPBE": 12.81}, {"member": "Ta", "r²SCAN+rVV10": 16.2, "HSE06+rVV10": 17.04, "rev-vdW-DF2": 15.63, "RPBE": 14.6}, {"member": "W", "r²SCAN+rVV10": 15.7, "HSE06+rVV10": 16.6, "rev-vdW-DF2": 15.73, "RPBE": 14.47}, {"member": "Re", "r²SCAN+rVV10": 13.48, "HSE06+rVV10": 13.97, "rev-vdW-DF2": 13.24, "RPBE": 12.03}, {"member": "Ir", "r²SCAN+rVV10": 10.73, "HSE06+rVV10": 11.35, "rev-vdW-DF2": 10.58, "RPBE": 9.24}, {"member": "Pt", "r²SCAN+rVV10": 8.67, "HSE06+rVV10": 9.0, "rev-vdW-DF2": 8.16, "RPBE": 6.91}, {"member": "Au", "r²SCAN+rVV10": 4.27, "HSE06+rVV10": 4.62, "rev-vdW-DF2": 3.58, "RPBE": 2.41}, {"member": "Pb", "r²SCAN+rVV10": 4.07, "HSE06+rVV10": 4.56, "rev-vdW-DF2": 3.86, "RPBE": 3.1}, {"member": "Bi", "r²SCAN+rVV10": 3.65, "HSE06+rVV10": 4.76, "rev-vdW-DF2": 3.7, "RPBE": 2.55}], "agreement": {"margin": 0.1, "all methods": {"on_each_member's_sign": {"agree": 35, "disagree": 0}, "on_each_pair's_order": {"agree": 548, "disagree": 33, "too_close_to_tell": 14}}, "HSE06+rVV10 against r²SCAN+rVV10": {"on_each_member's_sign": {"agree": 35, "disagree": 0}, "on_each_pair's_order": {"agree": 569, "disagree": 10, "too_close_to_tell": 16}, "mean_difference": 0.397, "mean_absolute_difference_as_percent_of_the_mean_size": 6.3, "mean_absolute_difference_in_changes_between_members_as_percent_of_their_mean_size": 11.5}, "rev-vdW-DF2 against r²SCAN+rVV10": {"on_each_member's_sign": {"agree": 35, "disagree": 0}, "on_each_pair's_order": {"agree": 565, "disagree": 13, "too_close_to_tell": 17}, "mean_difference": -0.355, "mean_absolute_difference_as_percent_of_the_mean_size": 5.4, "mean_absolute_difference_in_changes_between_members_as_percent_of_their_mean_size": 10.3}, "RPBE against r²SCAN+rVV10": {"on_each_member's_sign": {"agree": 35, "disagree": 0}, "on_each_pair's_order": {"agree": 563, "disagree": 15, "too_close_to_tell": 17}, "mean_difference": -1.26, "mean_absolute_difference_as_percent_of_the_mean_size": 15.0, "mean_absolute_difference_in_changes_between_members_as_percent_of_their_mean_size": 9.6}}}]}